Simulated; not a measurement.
{"formula": "Sr2CuCrO3S", "space_group": "P4/nmm", "property": "relaxed structure and formation energy", "method": {"name": "r²SCAN", "program": "dft", "known_error": "On oxides and halides in our tests, it missed measured formation enthalpies by 0.07 eV per atom and volumes by 1% on average. Its competing phases and elements may have used any of our builds. Put on one zero, their energies agreed within 0.13 meV per atom in nine of ten, but about one magnetic run in fifty ended in another state."}, "notes": ["A learned potential took the relaxation's first steps, and DFT finished it. No distortion of lower symmetry was looked for, except any that an order of spins or orbitals brings, so the crystal may be unstable against one.", "The hull is built from a list of measured and predicted phases of these elements, in the same method. Most of those were relaxed by a learned potential and then loosely by DFT, which in a few left the potential's cell as it was.", "In our tests the cohesive energies of 22 transition metals missed by 0.4 eV per atom on average, and a compound carries its elements' errors in proportion.", "A label such as Sr1 counts that element's sites, in the structure's order.", "Our list of phases has no other structure of this formula, so none was compared.", "Its gap is called direct or indirect in the zone of the magnetic cell, which is twice as large as the crystal's primitive cell and folds its bands.", "r²SCAN can choose the wrong magnetic order, or give one to a crystal that really has none."], "caution": "Some of these results are doubtful; see the notes after them.", "structure": {"origin_choice": 2, "cell": {"a": 3.901, "c": 15.342}, "sites": [["Sr", "2c", 0.25, 0.25, 0.1855], ["Sr", "2c", 0.25, 0.25, 0.4122], ["Cu", "2a", 0.75, 0.25, 0], ["Cr", "2c", 0.25, 0.25, 0.6945], ["O", "2c", 0.25, 0.25, 0.5719], ["O", "4f", 0.75, 0.25, 0.2895], ["S", "2c", 0.25, 0.25, 0.9087]], "relaxed_in": "r²SCAN", "before_relaxation": {"source": "a calculated one from the Materials Project", "space_group": "P4/nmm", "origin_choice": 2, "cell": {"a": 3.945, "c": 15.622}, "sites": [["Sr", "2c", 0.25, 0.25, 0.186], ["Sr", "2c", 0.25, 0.25, 0.4132], ["Cu", "2a", 0.75, 0.25, 0], ["Cr", "2c", 0.25, 0.25, 0.6916], ["O", "2c", 0.25, 0.25, 0.5687], ["O", "4f", 0.75, 0.25, 0.29], ["S", "2c", 0.25, 0.25, 0.9095]]}}, "values": {"formation_energy_eV_per_atom": -2.292, "energy_above_hull_meV_per_atom": 25, "cohesive_energy_eV_per_atom": 5.1, "band_gap_eV": 1.75, "gap_is_direct": false, "least_direct_gap_eV": 1.82, "density_g_per_cm3": 5.27, "volume_Å3_per_atom": 14.59, "magnetic_order": "antiferromagnetic", "kind_of_order_is_decided_in_this_method": true, "net_moment_μB_per_formula_unit": 0.0, "dimensions_of_bonding": 3, "is_polar": false, "nearest_neighbours_Å": {"Cr–O": 1.88, "Cu–S": 2.4, "Sr–O": 2.45}, "neighbours": {"Sr1": "4 O at 2.52 Å and 4 S at 3.11 Å", "Sr2": "9 O (1 at 2.45, 4 at 2.71 and 4 at 2.77 Å)", "Cu": "4 S at 2.40 Å and 4 Cu at 2.76 Å [CuS₄ tetrahedron]", "Cr": "5 O (1 at 1.88 and 4 at 1.97 Å), 4 Sr at 3.21 Å and 1 S at 3.29 Å [CrO₅ square pyramid]", "O1": "1 Cr at 1.88 Å and 5 Sr (1 at 2.45 and 4 at 2.77 Å)", "O2": "2 Cr at 1.97 Å (166° apart) and 4 Sr (2 at 2.52 and 2 at 2.71 Å)", "S": "4 Cu at 2.40 Å, 4 Sr at 3.11 Å and 1 Cr at 3.29 Å"}, "shortest_distances_of_other_pairs_Å": {"Sr–Cu": 3.45, "Sr–Sr": 3.48, "Cr–Cr": 3.9}, "lowest_mixture_of_other_formulas": [{"formula": "Sr9Cr5O18", "space_group": "Cmc2_1", "share_of_atoms": 0.308, "formation_energy_eV_per_atom": -2.81, "structure_is_from": "the Materials Project"}, {"formula": "SrCr2O4", "space_group": "Pmmn", "share_of_atoms": 0.269, "formation_energy_eV_per_atom": -2.68, "structure_is_from": "the Materials Project"}, {"formula": "SrS", "space_group": "Fm-3m", "share_of_atoms": 0.226, "formation_energy_eV_per_atom": -2.464, "structure_is_from": "the Materials Project"}, {"formula": "Cu", "share_of_atoms": 0.125}, {"formula": "SrSO4", "space_group": "Pnma", "share_of_atoms": 0.072, "formation_energy_eV_per_atom": -2.422, "structure_is_from": "the Materials Project"}], "energy_above_that_mixture_meV_per_atom": 25}, "notes_on_the_results": {"notes": ["Through its 4 O and 4 S, Sr1 shares faces with 5 Sr and 4 Cr, edges with 4 Cu, and corners with 8 Sr and 8 Cu. Through its 9 O, Sr2 shares faces with 5 Sr and 4 Cr, edges with 4 Sr, and corners with 8 Sr and 1 Cr. Through its 4 S, Cu shares edges with 4 Sr and 4 Cu, and corners with 8 Sr, 4 Cu (Cu–S–Cu 109°) and 4 Cr. Through its 5 O and 1 S, Cr shares faces with 8 Sr, and corners with 1 Sr, 4 Cu and 4 Cr (Cr–O–Cr 166°).", "The formation energy is relative to fcc Sr (ferromagnetic in r²SCAN, unlike the real metal; the moments lower that metal by about 8 meV per Sr atom), fcc Cu, antiferromagnetic bcc Cr, O₂ molecules and orthorhombic S₈.", "The relaxed crystal is itself among the listed phases, one from the Materials Project, and the Materials Project or the COD lists a sample in its space group.", "Without a U, the gap in r²SCAN of a compound with moments on an open d shell can be several times too narrow."]}, "run_times": {"relaxation_and_ground_state": ["r²SCAN single point, 10 runs: from 9 s (16 atoms, 36 k-points, light settings) to 33 s (32 atoms, 32 k-points, spin-polarised, light settings) on 4 vCPUs (AMD EPYC), summing to 3.5 min.", "r²SCAN single point, 2 runs (32 atoms, spin-polarised): 17 s (32 k-points, light settings) and 36 s (100 k-points) on 16 vCPUs (AMD EPYC).", "r²SCAN relaxation (16 atoms, 36 k-points, spin-polarised, 5 steps): 22 s on 4 vCPUs (AMD EPYC).", "r²SCAN relaxation (32 atoms, 18 k-points, spin-polarised, 6 steps): 29 s on 16 vCPUs (AMD EPYC).", "r²SCAN single point with band energies, 3 runs (32 atoms, 100 k-points, spin-polarised): from 42 s (bands at 19 k-points) to 49 s (bands at 48 k-points) on 16 vCPUs (AMD EPYC), summing to 2.3 min.", "Together these used 74 vCPU-minutes."]}}